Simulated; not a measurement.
{"formula": "YAuZn2", "space_group": "Cmcm", "property": "electric field gradients and quadrupole couplings", "method": {"name": "r²SCAN", "program": "dft", "known_error": "These runs use's own PAW data, which differ from the ground state's."}, "notes": ["The gradients are for atoms at rest. Vzz is the tensor's principal value of largest size. A coupling is the size of eQVzz/h, for the isotope's tabulated quadrupole moment Q (Stone, IAEA, INDC(NDS)-0833, 2021).", "Spin–orbit coupling is left out, which can move the gradients at and beside Au. In our tests it moved some heavy elements' by next to nothing, and Bi's in Bi₂Se₃ by over half."], "caution": "Some of these results are doubtful; see the notes after them.", "structure": {"cell": {"a": 4.484, "b": 9.925, "c": 6.748}, "sites": [["Y", "4c", 0, 0.09, 0.25], ["Au", "4c", 0, 0.7934, 0.25], ["Zn", "8f", 0, 0.3782, 0.0602]], "relaxed_in": "r²SCAN", "starting_structure": "a calculated one from the Alexandria database"}, "values": {"sites": {"Y": {"Vzz_1e21_V_per_m2": 4.94, "asymmetry": 0.18}, "Au": {"Vzz_1e21_V_per_m2": -13.5, "asymmetry": 0.91, "Vzz_axis": "along a", "isotope": "197Au", "quadrupole_coupling_size_MHz": 179, "highest_NQR_line_MHz": 101}, "Zn": {"Vzz_1e21_V_per_m2": -2.61, "asymmetry": 0.73, "isotope": "67Zn", "quadrupole_coupling_size_MHz": 7.69, "highest_NQR_line_MHz": 2.13}}}, "ground_state": {"method": "r²SCAN", "program": "dft", "energy_above_hull_meV_per_atom": 13, "magnetic_order": "none"}, "notes_on_the_results": {"notes": ["By Löwdin's projections in the DFT code, Au's d orbitals hold 9.66 electrons, and dxy + dx²−y² − (dxz + dyz)/2 − dz² is 0.00, with z along the axis of Vzz. These counts move charge from anions to cations, so they compare only between sites with like neighbours, and to about 0.03 electron. A positive imbalance makes Vzz more positive, but uneven p orbitals, which aren't counted, often outweigh it.", "The gradient at Au is less sure than the known error says. Those of linear gold(I) were 11 to 38% too small, and those of square-planar gold(III) up to 1.9 mm/s off, most of all where the measured one is near zero.", "At Y and Zn, a coarser mesh of k-points may change the gradient by up to a quarter, or by 0.04 × 10²¹ V/m² where it is small.", "Where the asymmetry is near 1, Vzz's sign and axis say little."]}, "run_times": {"this_property": ["r²SCAN single point with electric field gradients (8 atoms, 2,592 k-points): 3.1 min on 4 vCPUs (Intel Xeon).", "r²SCAN single point with electric field gradients on a coarser k-mesh as a check (8 atoms, 1,350 k-points): 38 s on 4 vCPUs (Intel Xeon).", "r²SCAN single point (8 atoms, 600 k-points): 32 s on 4 vCPUs (AMD EPYC).", "Together these used 17 vCPU-minutes."]}}